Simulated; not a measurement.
{"formula": "Ba5Ge2N6", "space_group": "C2/c", "property": "relaxed structure and formation energy", "method": {"name": "r²SCAN", "program": "dft", "known_error": "On compounds other than oxides and halides in our tests, it missed measured formation enthalpies by 0.06 eV per atom and volumes by 1.6% on average. Its competing phases and elements may have used any of our builds. Put on one zero, their energies agreed within 0.13 meV per atom in nine of ten, but about one magnetic run in fifty ended in another state."}, "notes": ["A learned potential took the relaxation's first steps, and DFT finished it. No distortion of lower symmetry was looked for, except any that an order of spins or orbitals brings, so the crystal may be unstable against one.", "The hull is built from a list of measured and predicted phases of these elements, in the same method. Most of those were relaxed by a learned potential and then loosely by DFT, which in a few left the potential's cell as it was.", "A label such as Ba1 counts that element's sites, in the structure's order.", "The formation energy is relative to bcc Ba, diamond Ge and N₂ molecules.", "Our list of phases has no other structure of this formula, so none was compared.", "The relaxed crystal is itself among the listed phases, one from the Materials Project.", "The gap in r²SCAN is typically 20 to 30% too narrow, by our tests."], "values": {"formation_energy_eV_per_atom": -0.715, "energy_above_hull_meV_per_atom": 7, "cohesive_energy_eV_per_atom": 4.31, "band_gap_eV": 1.64, "gap_is_direct": false, "least_direct_gap_eV": 1.65, "density_g_per_cm3": 5.78, "volume_Å3_per_atom": 20.25, "magnetic_order": "none", "dimensions_of_bonding": 3, "is_polar": false, "nearest_neighbours_Å": {"Ge–N": 1.85, "Ba–N": 2.59}, "neighbours": {"Ba1": "6 N (2 at 2.64, 2 at 3.00 and 2 at 3.27 Å, the nearest two 125° apart)", "Ba2": "7 N at 2.79 to 3.54 Å, 1 Ba at 3.45 Å and 4 Ge (1 at 3.50, 2 at 3.54 and 1 at 3.58 Å) [1 more N at 3.78 Å]", "Ba3": "5 N at 2.59 to 2.81 Å", "Ge": "4 N at 1.85 to 1.98 Å and 1 Ge at 2.69 Å [GeN₄ tetrahedron, angles 93 to 118°]", "N1 and N2": "1 Ge at 1.85 to 1.89 Å and 5 Ba at 2.59 to 3.06 Å", "N3": "2 Ge at 1.92 and 1.98 Å (87° apart) and 5 Ba at 2.79 to 3.54 Å"}, "shortest_distances_of_other_pairs_Å": {"Ba–Ge": 3.24}, "lowest_mixture_of_other_formulas": [{"formula": "Ba3Ge2N2", "space_group": "P2_1/m", "share_of_atoms": 0.538, "formation_energy_eV_per_atom": -0.759, "structure_is_from": "the Materials Project"}, {"formula": "BaN2", "space_group": "C2/c", "share_of_atoms": 0.462, "formation_energy_eV_per_atom": -0.68, "structure_is_from": "the Materials Project"}], "energy_above_that_mixture_meV_per_atom": 7}, "structure": {"cell": {"a": 10.649, "b": 7.02, "c": 14.287, "beta": 99.68}, "sites": [["Ba", "4e", 0, 0.1121, 0.25], ["Ba", "8f", 0.0532, 0.231, 0.993], ["Ba", "8f", 0.1561, 0.4275, 0.7117], ["Ge", "8f", 0.2248, 0.3672, 0.4248], ["N", "8f", 0.063, 0.4536, 0.3753], ["N", "8f", 0.1494, 0.0616, 0.6469], ["N", "8f", 0.214, 0.0881, 0.4426]], "relaxed_in": "r²SCAN", "before_relaxation": {"source": "a calculated one from the Materials Project", "space_group": "C2/c", "cell": {"a": 10.782, "b": 7.157, "c": 14.378, "beta": 99.42}, "sites": [["Ba", "4e", 0, 0.1107, 0.25], ["Ba", "8f", 0.0517, 0.23, 0.9919], ["Ba", "8f", 0.1563, 0.4291, 0.7111], ["Ge", "8f", 0.2245, 0.3672, 0.4248], ["N", "8f", 0.0632, 0.4551, 0.3766], ["N", "8f", 0.1498, 0.0654, 0.6484], ["N", "8f", 0.2099, 0.0903, 0.4425]]}}, "notes_on_the_results": {"notes": ["Through its 6 N, Ba1 shares faces with 2 Ba, edges with 6 Ba and 2 Ge, and corners with 6 Ba (Ba–N–Ba 103 to 165°) and 4 Ge. Through its 7 N, Ba2 shares faces with 2 Ba, edges with 5 Ba and 4 Ge, and corners with 11 Ba and 2 Ge. Through its 5 N, Ba3 shares edges with 5 Ba and 2 Ge, and corners with 10 Ba (Ba–N–Ba 96 to 175°) and 2 Ge. Through its 4 N, Ge shares edges with 7 Ba and 1 Ge, and corners with 6 Ba.", "No moments survive from a start with parallel spins.", "The band gap is indirect, from a point near k = (0.13, 0, −0.37) to Γ. At their nearest, the two edges' k-points lie 0.17 Å⁻¹ apart. The least direct gap lies at Γ. Here k is in the reciprocal axes of the conventional cell."]}, "run_times": {"relaxation_and_ground_state": ["The learned potential PET-MAD, first guess at the structure, which DFT may not use (26 atoms): 14 s on 4 vCPUs (Intel Xeon).", "r²SCAN single point (26 atoms, 24 k-points, spin-polarised): 14 s on 16 vCPUs (AMD EPYC).", "r²SCAN single point (26 atoms, 96 k-points): 3 s on one H100 GPU.", "r²SCAN relaxation (26 atoms, 24 k-points, 6 steps): 10 s on 16 vCPUs (AMD EPYC).", "r²SCAN single point with band energies, 3 runs (26 atoms, 24 k-points): from 15 s (bands at 27 k-points) to 20 s (bands at 50 k-points) on 16 vCPUs (AMD EPYC), summing to 50 s.", "Together these used 21 vCPU-minutes and 3 s of an H100."]}}